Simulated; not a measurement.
{"formula": "RbK2CdCl5", "space_group": "Immm", "property": "orbital make-up of the electronic states", "method": {"name": "r²SCAN+rVV10, with Löwdin's projections of the states", "program": "our DFT code", "known_error": "In our tests on 61 crystals, our DFT code and VASP agreed within 0.05 eV on a centre and 1 point on a share nine times in ten, but another choice of orbitals often changes a share by 10 to 60% of itself, and typically moves a centre by 0.1 eV, or by 0.3 for an early metal's d and 0.7 for a metal's p."}, "notes": ["Our DFT code projects the states on free atoms' orbitals, made orthogonal by Löwdin's method, and our own script averages over energy, so counts and shares are approximate.", "A shell's centre is the mean energy of the middle 80% of its filled states, over all its element's atoms, and its marks are the means around their 10% and 90% points. Its count includes its share of the bonds, so a formally empty shell has one too.", "In our tests against measurement (in arXiv:1505.05245 and arXiv:2007.11150), r²SCAN put the d states of Zn and Cd 1.6 to 3.2 eV too high.", "Energies are from the valence-band top, and states are counted down to −17 eV. A shell may have gaps between its marks, so its centre is a mean and needn't be a level. Weight in a distant band can pull a mark far out, and the centre too.", "The shares of the highest filled and the lowest empty state are means over any states that are degenerate with them. Those within 0.3 eV can differ, since a flatter band nearby can outweigh that state.", "These states are calculated without spin–orbit coupling, which would split Rb 4p.", "The remaining notes are on the crystal's structure and ground state.", "The gap of a halide in r²SCAN+rVV10 is typically 25 to 35% too narrow, by our tests."], "caution": "Some of these results are doubtful; see the notes after them.", "structure": {"cell": {"a": 5.036, "b": 7.315, "c": 14.782}, "sites": [["Rb", "2a", 0, 0, 0], ["K", "4j", 0.5, 0, 0.2941], ["Cd", "2c", 0.5, 0.5, 0], ["Cl", "2d", 0.5, 0, 0.5], ["Cl", "8l", 0, 0.2486, 0.3712]], "relaxed_in": "r²SCAN+rVV10", "starting_structure": "a calculated one from the Alexandria database"}, "values": {"filled_shells": {"Rb 4p": {"electrons_per_atom": 6.0, "centre_eV": -9.07, "lower_mark_eV": -9.1, "upper_mark_eV": -9.0}, "K 3p": {"electrons_per_atom": 6.0, "centre_eV": -11.5, "lower_mark_eV": -11.6, "upper_mark_eV": -11.4}, "Cd 4d": {"electrons_per_atom": 10.0, "centre_eV": -6.54, "lower_mark_eV": -6.8, "upper_mark_eV": -5.9}, "Cl 3p": {"electrons_per_atom": 5.8, "centre_eV": -1.16, "lower_mark_eV": -2.7, "upper_mark_eV": -0.4}}, "shares_within_0.3_eV_of_the_valence_band_top_percent": {"Cl 3p": 95, "Cd 4d": 4, "the rest": 1}, "shares_within_0.3_eV_of_the_conduction_band_bottom_percent": {"Cl 3p": 14, "the rest": 86}, "shares_of_the_highest_filled_state_percent": {"Cl 3p": 96, "Cd 4d": 3, "the rest": 1}, "shares_of_the_lowest_empty_state_percent": {"Cl 3p": 10, "the rest": 90}}, "ground_state": {"method": "r²SCAN+rVV10", "program": "our DFT code", "energy_above_hull_meV_per_atom": 38, "magnetic_order": "none"}, "notes_on_the_results": {"notes": ["The highest energy at which Rb 4p holds most of the states is −9.00 eV, and the next band begins 1.70 eV above that. The highest energy at which K 3p holds most of the states is −11.40 eV, and the next band begins 2.25 eV above that.", "The rest of the states lies in shells that aren't named, such as most elements' outer s, or in no orbital, as between the atoms. At the conduction-band bottom it is so large that the named shells are a poor description. Most metals' empty p shells aren't projected on, so their neighbours' counts and shares take in part of that weight."]}, "run_times": {"this_property": ["Our DFT code, r²SCAN+rVV10 single point with density of states (9 atoms, 6×6×6 k-mesh, 12×12×12 k-mesh for the density of states): 14 s on 16 vCPUs (AMD EPYC)."]}}